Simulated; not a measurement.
{"formula": "Cr", "space_group": "Im-3m", "property": "sound speeds, the Debye temperature, and rough estimates of the thermal conductivity", "method": {"name": "Christoffel's equation for sound, starting from the crystal as relaxed in optB86b-vdW", "program": "VASP 6.6.1", "run_in": "optB86b-vdW", "by_quantity": ["Debye temperature, longitudinal speed of sound, transverse speed of sound: optB86b-vdW, from the elastic constants"], "in_general": "The elastic constants, from strained cells in the ground state's own method, give the speeds and the Debye temperature. Cahill's model gives the conductivity of a glass, and Slack's formula a rough one for the crystal, with no scattering calculated and the anharmonicity guessed from Poisson's ratio. In our test on 51 measured crystals, with r²SCAN's elastic constants, Slack's was typically off by a factor of 2.6, either way. The ground state's own program gives the stresses. Our own scripts fit the elastic constants to them, and apply the published formulas."}, "structure": {"cell": {"a": 2.839}, "sites": [["Cr", "2a", 0, 0, 0]], "relaxed_in": "optB86b-vdW", "starting_structure": "a measured one from the Crystallography Open Database"}, "values": {"longitudinal_sound_speed_of_a_polycrystal_in_km/s": 7.21, "shear_sound_speed_of_a_polycrystal_in_km/s": 4.18, "Debye_mean_of_the_sound_speeds_in_km/s": 4.58, "highest_sound_speed_in_any_direction_in_km/s": 7.97, "lowest_sound_speed_in_any_direction_in_km/s": 3.64, "acoustic_impedance_of_a_polycrystal_in_MRayl": 54.4, "Debye_temperature_from_the_elastic_constants_in_K": 606, "least_lattice_thermal_conductivity_at_300_K_by_Cahill's_model_in_W/(m_K)": 1.34, "lattice_thermal_conductivity_at_300_K_by_Slack's_formula_in_W/(m_K)": null}, "notes_on_the_results": {"notes": ["Sound, from the elastic constants by VASP's optB86b-vdW: in a polycrystal 7.21 km/s lengthwise and 4.18 in shear, from a bulk modulus of 216 GPa, a shear modulus of 132 GPa and a density of 7.55 g/cm³. Its acoustic impedance is 54.4 MRayl.", "The three waves' speeds in km/s are 7.97, 3.64 and 3.64 along a. Over all directions they range from 3.64 to 7.97.", "Debye temperature: 606 K, from a mean speed of 4.58 km/s, which is over the single crystal's directions and weights the slowest waves most.", "Cahill's model gives 1.34 W/(m K) at 300 K for the conductivity that its lattice would have as a glass, which is roughly the least that it could have.", "In optB86b-vdW it is a metal, whose electrons carry and scatter heat, so Slack's estimate is left out."]}, "run_times": {"this_calculation": ["The learned potential PET-OMat, finite-difference Hessian to precondition DFT's relaxation, 3 runs (2 atoms): 1 s each on 4 vCPUs (AMD EPYC), summing to 3 s.", "VASP, optB86b-vdW relaxation in a fixed cell for the elastic constants, 3 runs (2 atoms, 29×29×29 k-mesh, spin-polarised, 1 step): 76 s to 13 min each on 16 vCPUs, summing to 21 min.", "Together these used 5.7 vCPU-hours."]}}